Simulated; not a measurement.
{"formula": "Mn2Pd6Sb", "space_group": "C2/m", "property": "magnetic moments under pressure", "method": {"name": "r²SCAN, from cells of slightly less and more volume with the shape and atoms relaxed, at 0 K", "program": "dft", "known_error": "In our tests of r²SCAN on three strongly magnetic metals, the net moment's fall with pressure was within 12% of the measured one in two of them, but three times too small in YFe₂, and in 29 crystals whose d ln m/d ln V was 1 or more, another meta-GGA found no magnetic order in half, and typically differed by a factor of two in the rest."}, "notes": ["The values leave out spin–orbit coupling.", "The remaining notes are on the crystal's structure and ground state.", "r²SCAN can give a metal moments that are too large, or that the real one lacks, and can choose the wrong order."], "values": {"log_moment_slope_with_log_volume": 0.28, "hydrostatic_bulk_modulus_GPa": 144}, "structure": {"cell": {"a": 8.581, "b": 4.102, "c": 8.239, "beta": 104.6}, "sites": [["Mn", "4i", 0.313, 0, 0.7541], ["Pd", "4i", 0.0081, 0, 0.3303], ["Pd", "4i", 0.3378, 0, 0.4471], ["Pd", "4i", 0.3398, 0, 0.1053], ["Sb", "2a", 0, 0, 0]], "relaxed_in": "r²SCAN", "starting_structure": "a calculated one from the Alexandria database"}, "ground_state": {"method": "r²SCAN", "program": "dft", "energy_above_hull_meV_per_atom": 72, "magnetic_order": "antiferromagnetic"}, "notes_on_the_results": {"notes": ["With 2% less and more volume (steps of 0.02 in ln V), and the shape and atoms relaxed, in the same magnetic order, the pressure changes by +3.05 and −2.73 GPa, which is a bulk modulus of 144 GPa. Each 1% of volume changes a by 0.26%, b by 0.41% and c by 0.27%, and the angles too.", "The integral of the spin density's size, which is 1.06 μB per atom, changes by −0.58% when squeezed and by +0.55% when stretched, so d ln m/d ln V is 0.28."]}, "run_times": {"this_property": ["r²SCAN relaxation in a fixed cell, 9 runs (18 atoms, 400 k-points, spin-polarised): from 61 s (3 steps) to 2.3 min (4 steps) on 16 vCPUs (Intel Xeon), summing to 16 min."]}}